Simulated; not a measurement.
{"formula": "MnCrN2", "space_group": "P6_3/mmc", "property": "orbital make-up of the electronic states", "method": {"name": "r²SCAN, with Löwdin's projections of the states", "program": "our DFT code", "known_error": "In our tests on 61 crystals, our DFT code and VASP agreed within 0.05 eV on a centre and 1 point on a share nine times in ten, but another choice of orbitals often changes a share by 10 to 60% of itself, and typically moves a centre by 0.1 eV, or by 0.3 for an early metal's d and 0.7 for a metal's p."}, "notes": ["Our DFT code projects the states on free atoms' orbitals, made orthogonal by Löwdin's method, and our own script averages over energy, so counts and shares are approximate.", "A shell's centre is the mean energy of the middle 80% of its filled states, over all its element's atoms, and its marks are the means around their 10% and 90% points. Its count includes its share of the bonds, so a formally empty shell has one too.", "What a shell has below the lowest energy that is counted, as in the 2s bands of N, O and F, is left out, so its count can be short.", "Energies are from the Fermi level, and states are counted down to −12 eV. A shell may have gaps between its marks, so its centre is a mean and needn't be a level. Weight in a distant band can pull a mark far out, and the centre too.", "Densities of states are of both spins, and are converged to about 5%, except beside narrow peaks and in dips. Those at the Fermi level are averaged over about 0.1 eV, so beside a steep edge they take in its tail.", "The rest of the states lies in shells that aren't named, such as most elements' outer s, or in no orbital, as between the atoms. Most metals' empty p shells aren't projected on, so their neighbours' counts and shares take in part of that weight.", "The remaining notes are on the crystal's structure and ground state.", "A non-collinear magnetic order, of which none was calculated, may be lower.", "r²SCAN can give a metal moments that are too large, or that the real one lacks, and can choose the wrong order."], "caution": "The crystal's structure or ground state is in some doubt; see the notes after the results.", "structure": {"cell": {"a": 2.815, "c": 10.374}, "sites": [["Mn", "2a", 0, 0, 0], ["Cr", "2b", 0, 0, 0.25], ["N", "4f", "1/3", "2/3", 0.1315]], "relaxed_in": "r²SCAN", "starting_structure": "a guess, made by putting other elements into another crystal's structure, and relaxing or resizing it with learned potentials"}, "values": {"filled_shells": {"Mn 3d": {"electrons_per_atom": 5.3, "centre_eV": -3.71, "lower_mark_eV": -6.6, "upper_mark_eV": -1.0}, "Cr 3d": {"electrons_per_atom": 4.5, "centre_eV": -3.32, "lower_mark_eV": -6.9, "upper_mark_eV": -0.7}, "N 2p": {"electrons_per_atom": 4.2, "centre_eV": -5.25, "lower_mark_eV": -7.5, "upper_mark_eV": -2.3}}, "states_at_the_fermi_level_per_eV_per_atom": 0.24, "mean_states_per_eV_per_atom_in_ranges_from_the_fermi_level": {"−1.5 to 0 eV": 0.4, "−0.3 to 0 eV": 0.29, "0 to 0.3 eV": 0.26, "0 to 1.5 eV": 0.55}, "shares_at_the_fermi_level_percent": {"Cr 3d": 47, "Mn 3d": 25, "N 2p": 22, "the rest": 6}, "states_at_the_fermi_level_per_eV_per_atom_of_its_element": {"Mn 3d": 0.24, "Cr 3d": 0.44, "N 2p": 0.11}}, "ground_state": {"method": "r²SCAN", "program": "our DFT code", "energy_above_hull_meV_per_atom": 230, "magnetic_order": "antiferromagnetic"}, "notes_on_the_results": {"notes": ["Within 1.5 eV of the Fermi level the density of states, per eV and atom and averaged over about 0.1 eV, is highest (0.79) at +1.25 eV. Within 1.5 eV of the Fermi level it is lowest (0.18) at −1.25 eV.", "The remaining notes are on the crystal's structure and ground state.", "Another structure of this formula, one from the Materials Project in space group Pna2_1, lies 56 meV per atom below the crystal.", "In its magnetic order, a distortion strains the crystal by up to 1.8% and shifts atoms by up to 0.03 Å, which is averaged out in the structure that is given."]}, "run_times": {"this_property": ["Our DFT code, r²SCAN single point with density of states (16 atoms, 384 k-points, 2,254-point k-mesh for the density of states, spin-polarised): 55 s on 16 vCPUs (AMD EPYC)."]}}